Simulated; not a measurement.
{"formula": "Cu2GeS3", "space_group": "Cc", "property": "relaxed structure and ground state", "method": {"name": "optB86b-vdW", "program": "VASP 6.6.1", "in_general": "The crystal is relaxed with density functional theory in VASP, a plane-wave PAW code, using optB86b-vdW, a nonlocal van der Waals functional, with spin. DFT starts from a learned potential's guess (PET-MAD or PET-OMat) where that lies near the starting structure, and from the starting structure too where the guess goes far. A few collinear magnetic orders are tried wherever a moment survives, and the relaxation keeps the starting symmetry unless such an order lowers it. All this is at 0 K, for perfectly ordered crystals, without zero-point energy, spin–orbit coupling or a Hubbard U. VASP gives the energies, forces and stresses, and our own optimiser moves the atoms and the cell, with the stress corrected for the finite cutoff."}, "structure": {"cell": {"a": 6.445, "b": 11.248, "c": 6.481, "beta": 109.06}, "sites": [["Cu", "4a", 0, 0.0842, 0], ["Cu", "4a", 0.0073, 0.2523, 0.5], ["Ge", "4a", 0.0218, 0.4124, 0.019], ["S", "4a", 0.38, 0.0831, 0.1321], ["S", "4a", 0.3828, 0.2484, 0.6281], ["S", "4a", 0.3882, 0.4151, 0.1258]], "relaxed_in": "optB86b-vdW", "starting_structure": "a calculated one from the Materials Project", "before_relaxation": {"space_group": "Cc", "cell": {"a": 6.418, "b": 11.203, "c": 6.44, "beta": 109.07}, "sites": [["Cu", "4a", 0, 0.085, 0], ["Cu", "4a", 0.0053, 0.2519, 0.5002], ["Ge", "4a", 0.0206, 0.4126, 0.0192], ["S", "4a", 0.3801, 0.0823, 0.1335], ["S", "4a", 0.3818, 0.2471, 0.6272], ["S", "4a", 0.3846, 0.4156, 0.1247]]}}, "values": {"volume_Å3_per_atom": 18.5, "density_g_per_cm3": 4.43, "formation_energy_eV_per_atom": -0.359, "band_gap_eV": 0.12, "least_direct_gap_eV": 0.15, "magnetic_order": "none"}, "notes_on_the_results": {"notes": ["Relaxed Cu₂GeS₃: space group Cc, 12 atoms in the primitive cell, 18.50 Å³ per atom, 4.43 g/cm³", "Neighbours: Cu1 has 4 S (2 at 2.28, 1 at 2.29 and 1 at 2.32 Å) [CuS₄ tetrahedron]. Cu2 has 4 S (2 at 2.28, 1 at 2.29 and 1 at 2.30 Å) [CuS₄ tetrahedron]. Ge has 4 S (2 at 2.23, 1 at 2.34 and 1 at 2.37 Å) [GeS₄ tetrahedron, angles 105 to 114°]. S1 has 2 Cu at 2.30 and 2.32 Å and 2 Ge at 2.34 and 2.37 Å. S2 has 1 Ge at 2.23 Å and 3 Cu (2 at 2.28 and 1 at 2.29 Å). S3 has 1 Ge at 2.23 Å and 3 Cu (2 at 2.28 and 1 at 2.29 Å). The shortest Cu–Ge distance is 3.60 Å, Cu–Cu 3.67 Å and Ge–Ge 3.79 Å.", "Formation energy: −0.359 eV per atom, from fcc Cu (space group Fm-3m), Ge (space group Fd-3m) and orthorhombic S₈ (space group Fddd).", "Magnetism: no moments survive from a start with parallel spins.", "Band gap (optB86b-vdW): 0.12 eV, indirect, from a point near k = (0.06, 0.05, 0) to Γ. At their nearest, the two edges' k-points lie 0.06 Å⁻¹ apart. The least direct gap is 0.15 eV, at a point near k = (0.01, 0, 0). Here k is in the reciprocal axes of the conventional cell."]}, "run_times": {"this_calculation": ["VASP, optB86b-vdW single point, 3 runs (12 atoms): from 64 s (3×3×3 k-mesh, spin-polarised, light settings) to 2.1 min (128 k-points) on 16 vCPUs (Intel Xeon), summing to 4.5 min.", "The learned potential PET-OMat, finite-difference Hessian to precondition DFT's relaxation (12 atoms): 8 s on 4 vCPUs (AMD EPYC).", "VASP, optB86b-vdW relaxation (12 atoms, 36 k-points, 3 steps): 3.1 min on 16 vCPUs (AMD EPYC).", "VASP, optB86b-vdW single point with band energies (12 atoms, 96 k-points, bands at 233 k-points): 4.1 min on 16 vCPUs (AMD EPYC).", "Together these used 3.1 vCPU-hours."]}}